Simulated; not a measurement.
{"formula": "Ba2YAuO6", "space_group": "Fm-3m", "property": "elastic stiffness", "method": {"name": "r²SCAN, from the stresses under strains of about 1% with the atoms relaxed, at 0 K", "program": "dft", "known_error": "In our tests of r²SCAN on semiconductors and insulators without moments, the bulk modulus was typically 6% from the measured one (167 crystals), and the shear modulus 4%, mostly too high (57)."}, "notes": ["The constants are the independent ones, in Voigt's notation.", "The first three moduli are a polycrystal's, as Hill's means of Reuss's and Voigt's bounds, and they give the sound speeds and the Debye temperature. The hydrostatic bulk modulus is a single crystal's, in the limit of zero pressure. The minimum conductivity is Cahill's estimate of what vibrations alone would carry in the same solid fully disordered, at high temperature, and isn't the crystal's.", "An elastically stable crystal can still have unstable vibrations.", "The values leave out spin–orbit coupling.", "The remaining notes are on the crystal's structure and ground state.", "In our tests on compounds of Rh, Ir, Pd, Pt or Au with oxygen or a halogen, the gap in r²SCAN was typically 30 to 50% narrower than HSE06's, which may itself be too wide."], "structure": {"cell": {"a": 8.388}, "sites": [["Ba", "8c", 0.25, 0.25, 0.25], ["Y", "4a", 0, 0, 0], ["Au", "4b", 0.5, 0.5, 0.5], ["O", "24e", 0.2622, 0, 0]], "relaxed_in": "r²SCAN", "starting_structure": "a calculated one from the Open Quantum Materials Database"}, "values": {"bulk_modulus_GPa": 142, "shear_modulus_GPa": 80.3, "young_modulus_GPa": 203, "poisson_ratio": 0.26, "elastically_stable": true, "elastic_constants_GPa": {"C11": 289, "C12": 68.3, "C44": 64.8}, "density_g_per_cm3": 7.39, "hydrostatic_bulk_modulus_GPa": 142, "bulk_modulus_bounds_GPa": [142, 142], "shear_modulus_bounds_GPa": [77.6, 82.9], "universal_anisotropy_index": 0.34, "bulk_over_shear_modulus": 1.77, "young_moduli_along_x_y_z_GPa": [262, 262, 262], "linear_compressibilities_along_x_y_z_per_TPa": [2.35, 2.35, 2.35], "longitudinal_sound_speed_km_per_s": 5.8, "transverse_sound_speed_km_per_s": 3.3, "mean_sound_speed_km_per_s": 3.66, "debye_temperature_K": 445, "minimum_lattice_thermal_conductivity_W_per_m_K": 1.1}, "ground_state": {"method": "r²SCAN", "program": "dft", "energy_above_hull_meV_per_atom": 0, "magnetic_order": "none"}, "run_times": {"this_property": ["r²SCAN relaxation in a fixed cell for the elastic constants, 2 runs (10 atoms, 5×5×5 k-mesh, 4 steps): 17 to 18 s each on 4 vCPUs (AMD EPYC)."]}}